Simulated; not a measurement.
{"formula": "Yb4Rh7As6", "space_group": "Im-3m", "property": "optical response and colour of a metal", "method": {"name": "r²SCAN", "program": "dft", "known_error": "In our tests on 21 metals, its reflectance near 633 nm missed the measured one by 4 percentage points in the median, but by 19 to 28 in copper, TiN and AuAl₂, and in an earlier test by 38 in VN."}, "notes": ["The spectrum is that of independent particles, without local fields or spin–orbit coupling. The free electrons' damping isn't calculated, but taken as 0.1 eV. The transitions between bands are smeared by 0.1 eV, and their lifetimes, which would smooth peaks and dips, are left out.", "A reflectance is a flat surface's at normal incidence, and the colour is that of its mirror reflection in daylight. They and ε are means over polarisations. The film is free-standing and has that mean ε, and the sunlight is AM1.5G. The sphere is far smaller than the wavelength, and a value for a range is a mean over photon energy.", "These are the figures of the magnetic order that is given, and can change much with that order. The plasma energy and colour can be far off if the moments are false. Correlation, which makes the electrons of a narrow f band heavier, is left out, so the real plasma energies are probably lower. r²SCAN misplaces the f levels of Yb, so the transitions from or to them are unreliable.", "The lowest plasmon is taken as the first energy at which ε₁ rises through zero with an ε₂ under 2, or under 5 if that zero is sharp. The strongest peak of energy loss can lie far higher. Over 8 eV ε₁ often grazes zero, so the plasmon can be many eV wide, and another zero could have counted. Its energy hasn't been tested against measurement.", "The remaining notes are on the crystal's structure and ground state.", "r²SCAN binds trivalent Yb too weakly, by about 0.6 eV for each Yb atom beyond its usual error, and divalent YbCl₂ by 0.4, in our tests against measurement. It also puts Yb's filled 4f levels too high, which narrows the gap of a compound of divalent Yb or closes it.", "r²SCAN can give a metal moments that are too large, or that the real one lacks, and can choose the wrong order."], "caution": "The crystal's structure or ground state is in some doubt; see the notes after the results.", "structure": {"cell": {"a": 8.323}, "sites": [["Yb", "8c", 0.25, 0.25, 0.25], ["Rh", "2a", 0, 0, 0], ["Rh", "12d", 0.25, 0, 0.5], ["As", "12e", 0.3202, 0, 0]], "relaxed_in": "r²SCAN", "starting_structure": "a measured one from the Crystallography Open Database"}, "values": {"unscreened_plasma_energy_of_free_electrons_eV": 2.17, "lowest_plasmon_eV": 17.8, "interband_onset_eV": null, "reflectance_percent": {"450 nm": 50, "550 nm": 49, "633 nm": 51, "650 nm": 52}, "permittivity_at_633_nm": {"ε1": 0.63, "ε2": 17}, "interband_ε2": {"0.5 eV": 67, "0.75 eV": 37, "1 eV": 32, "1.25 eV": 30, "1.5 eV": 25, "2 eV": 17, "3 eV": 11, "5 eV": 8.8}, "colour_CIELAB": {"L*": 76, "a*": -1, "b*": 0, "C*": 1}, "sunlight_absorbed_by_an_opaque_piece_percent": 45, "daylight_through_a_10_nm_film_percent": 26, "absorption_of_a_small_sphere_in_water_um2_per_um3": {"400 to 700 nm": 17, "700 to 1350 nm": 5.3}, "mean_interband_ε2_from_800_to_2500_nm": 35}, "ground_state": {"method": "r²SCAN", "program": "dft", "energy_above_hull_meV_per_atom": 0, "magnetic_order": "ferromagnetic", "kind_of_order_is_decided_in_this_method": false}, "notes_on_the_results": {"notes": ["The mean ε₁ first rises through zero at 0.83 eV, but with an ε₂ of 33 that is too damped to count as a plasmon. The lowest zero that is sharp, or has little loss, is the plasmon at 17.80 eV.", "The mean ε₂ of the transitions between bands is already over 1 at 0.3 eV, the lowest energy that is looked at, so no onset is given. A clear window, in which it stays under 1 just above the plasmon, is looked for only where the plasmon lies under 5 eV.", "The absorption of a small sphere of it in water has no strong, clear peak between 0.5 and 5 eV, but rises to 43 μm² per μm³ by 5 eV. The sphere's plasmon needs ε₁ near −3.5 and a small ε₂.", "The remaining notes are on the crystal's structure and ground state.", "The magnetic order is undecided, since the lowest states are too close to rank with confidence.", "Spin–orbit coupling takes the ground state's density of states at the Fermi level from 1.45 to 2.17 per eV per atom. So large a change may come from a sharp peak, and is then unreliable."]}, "run_times": {"this_property": ["r²SCAN single point with independent-particle optics (17 atoms, 8×8×8 k-mesh, 141 empty bands, k·p interpolation between the k-points, spin-polarised): 51 min on 16 vCPUs (AMD EPYC)."]}}